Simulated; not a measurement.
{"formula": "Ni5Ga3", "space_group": "Cmmm", "property": "relaxed structure and formation energy", "method": {"name": "r²SCAN", "program": "dft", "known_error": "On alloys and other crystals with few anions or none in our tests, it missed measured formation enthalpies by 0.05 eV per atom and volumes by 1.5% on average."}, "notes": ["A learned potential took the relaxation's first steps, and DFT finished it. No distortion of lower symmetry was looked for, except any that an order of spins or orbitals brings, so the crystal may be unstable against one.", "The hull is built from a list of measured and predicted phases of these elements, in the same method. Most of those were relaxed by a learned potential and then loosely by DFT, which in a few left the potential's cell as it was.", "In our tests the cohesive energies of 22 transition metals missed by 0.4 eV per atom on average, and a compound carries its elements' errors in proportion.", "The states at the Fermi level are averaged over about 0.1 eV.", "A label such as Ni1 counts that element's sites, in the structure's order.", "The formation energy is relative to ferromagnetic fcc Ni and α-Ga."], "values": {"formation_energy_eV_per_atom": -0.359, "energy_above_hull_meV_per_atom": 0, "cohesive_energy_eV_per_atom": 4.33, "band_gap_eV": 0.0, "states_at_fermi_level_per_eV_per_atom": 0.48, "unenhanced_sommerfeld_coefficient_mJ_per_K2_per_mol_of_atoms": 1.14, "density_g_per_cm3": 9.08, "volume_Å3_per_atom": 11.5, "magnetic_order": "none", "dimensions_of_bonding": 3, "is_polar": false, "nearest_neighbours_Å": {"Ni–Ga": 2.38, "Ni–Ni": 2.5}, "neighbours": {"Ni1": "4 Ga at 2.46 Å and 8 Ni (4 at 2.50 and 4 at 2.61 Å) [cuboctahedron]", "Ni2": "6 Ni (2 at 2.50 and 4 at 2.63 Å) and 6 Ga at 2.50 Å [cuboctahedron]", "Ni3": "6 Ga (2 at 2.38, 2 at 2.46 and 2 at 2.58 Å) and 6 Ni (2 at 2.61 and 4 at 2.63 Å)", "Ga1": "8 Ni (4 at 2.38 and 4 at 2.50 Å) and 4 Ga at 2.79 Å [cuboctahedron]", "Ga2": "10 Ni (4 at 2.46, 4 at 2.50 and 2 at 2.58 Å) and 2 Ga at 2.79 Å [cuboctahedron]"}, "lowest_mixture_of_other_formulas": [{"formula": "Ni13Ga9", "space_group": "C2/m", "share_of_atoms": 0.55, "formation_energy_eV_per_atom": -0.376, "structure_is_from": "the Materials Project"}, {"formula": "Ni2Ga", "space_group": "Pmma", "share_of_atoms": 0.45, "formation_energy_eV_per_atom": -0.333, "structure_is_by_analogy": true}], "energy_above_that_mixture_meV_per_atom": -3}, "measured": ["Measured at an unlisted temperature: a = 6.720 Å, b = 7.530 Å and c = 3.770 Å (Bhan and Schubert, Journal of the Less-Common Metals 17, 73, 1969; COD 1523251). The relaxed volume is 3.6% smaller. In the measured cell, the relaxed fractional coordinates put every atom within 0.13 Å of its measured place.", "Measured: volume 11.92 Å³/atom (diffraction)."], "structure": {"cell": {"a": 6.685, "b": 7.437, "c": 3.7}, "sites": [["Ni", "2a", 0, 0, 0], ["Ni", "4e", 0.25, 0.25, 0], ["Ni", "4h", 0.2749, 0, 0.5], ["Ga", "2b", 0.5, 0, 0], ["Ga", "4j", 0, 0.219, 0.5]], "relaxed_in": "r²SCAN", "before_relaxation": {"source": "a measured one from the Crystallography Open Database", "space_group": "Cmmm", "cell": {"a": 6.72, "b": 7.53, "c": 3.77}, "sites": [["Ni", "2a", 0, 0, 0], ["Ni", "4e", 0.25, 0.25, 0], ["Ni", "4h", 0.258, 0, 0.5], ["Ga", "2b", 0.5, 0, 0], ["Ga", "4j", 0, 0.236, 0.5]]}}, "notes_on_the_results": {"notes": ["Another structure of this formula, one built by analogy with a form of Pd₅Ga₃, in space group Pbam, lies 2 meV per atom above the crystal, which counts as a tie, and has nearly the same volume.", "The relaxed crystal is itself among the listed phases, one from the Materials Project, and the Materials Project or the COD lists a sample in its space group.", "No lower state came from starting with parallel or opposed spins."]}, "run_times": {"relaxation_and_ground_state": ["r²SCAN single point, 11 runs (8 atoms): from 9 s (336 k-points, light settings) to 4.5 min (336 k-points, spin-polarised, light settings) on 4 vCPUs (AMD EPYC), summing to 13 min.", "r²SCAN single point (16 atoms, 192 k-points, spin-polarised, light settings): 35 s on 16 vCPUs (AMD EPYC).", "r²SCAN relaxation (8 atoms, 432 k-points, 5 steps): 30 s on 16 vCPUs (Intel Xeon).", "r²SCAN single point with band energies (8 atoms, 512 k-points, bands at 382 k-points): 8 s on 16 vCPUs (AMD EPYC).", "Together these used 70 vCPU-minutes."]}}